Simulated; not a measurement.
{"formula": "Mg2SiO4", "space_group": "Imma", "property": "point defect", "of": {"defect": "F on O's site", "site": ["O", "4e", 0, 0.25, 0.7826]}, "method": {"name": "HSE06 supercell at one k-point, with the atoms held where r²SCAN left them after a search in PBEsol, and corrected for its size", "program": "VASP 6.6.1, with our DFT code for the band gap and the permittivities, and pydefect 0.10.1 for the correction", "known_error": "Twenty donors' levels were 0.13 eV from measured ones on average, but the eight deeper than 0.1 eV were 0.3 off and the worst 1.2."}, "notes": ["Only the nearest neighbours are listed, so longer bonds may be left out.", "The remaining notes are on the crystal's structure and ground state.", "The measured crystal that matches it was made under high pressure, and may be only metastable at normal pressure.", "A real form can lie above another if it is made at high pressure or temperature. DFT can also misrank two forms, as r²SCAN puts rutile above anatase, and hcp Co above bcc.", "The gap in r²SCAN is typically 20 to 30% too narrow, by our tests."], "caution": "Some of these results are doubtful; see the notes after them.", "values": {"host_band_gap_eV": 6.63, "stable_charges": [1, 0], "transition_levels": [{"charges": "+1/0", "above_valence_band_eV": 6.54, "below_conduction_band_eV": 0.1, "kind": "shallow donor"}]}, "structure": {"cell": {"a": 5.7, "b": 11.439, "c": 8.248}, "sites": [["Mg", "4a", 0, 0, 0], ["Mg", "4e", 0, 0.25, 0.0289], ["Mg", "8g", 0.25, 0.6275, 0.25], ["Si", "8h", 0, 0.1198, 0.3831], ["O", "4e", 0, 0.25, 0.2828], ["O", "4e", 0, 0.25, 0.7826], ["O", "8h", 0, 0.0098, 0.2553], ["O", "16j", 0.239, 0.1227, 0.4926]], "relaxed_in": "r²SCAN", "starting_structure": "a measured one from the Crystallography Open Database"}, "ground_state": {"method": "r²SCAN", "program": "our DFT code", "energy_above_hull_meV_per_atom": 38, "magnetic_order": "none"}, "notes_on_the_results": {"notes": ["Charges from +1 to −1 were calculated, in a supercell of 112 atoms whose images lie 10.0 Å apart. There, at one mean-value k-point, away from Γ, VASP relaxed eleven defect structures with PBEsol, and then, with r²SCAN, the best at each charge that the defect held. A relaxation stops, often at its first step in the second functional, once it is predicted to gain under 4 meV more in the first or 8 meV in the second, and that gain is counted. One that runs out of steps may have up to 50 meV left. The size correction (after Kumagai and Oba) uses a static permittivity of 7.4 to 7.9 by axis. Of three sites it is on the one that is lowest at a charge of +1, by 1.18 and 1.19 eV in PBEsol. Its other charges were started only there, and on another site its levels may differ. Of the four sites that O has, only three were calculated.", "VASP then ran HSE06 on three of the defect's structures and on the perfect cell, with the atoms held. Those are the states that were stable in r²SCAN or might become so, and the hybrid hasn't tested any other charge. The valence-band top is the perfect cell's highest level, moved by r²SCAN's step from its k-point to the true top, and the gap of 6.6 eV is HSE06's by our DFT code.", "As the Fermi level rises through the gap, the defect's charge goes from +1 to 0. (+1/0) is shallow: no deeper state of its electron was found, and a hydrogen-like model with a calculated band mass of 0.41 free-electron masses binds it by roughly 0.095 eV. No negative state was found to be stable in the gap (though −1 misses by only 0.10 eV).", "Counting from the valence-band top, the study from r²SCAN's energies, in the same gap, has (+1/0) shallow, about 0.095 eV from the conduction-band bottom by a hydrogen-like model.", "At a charge of +1, it has 5 Mg at 2.12 to 2.18 Å, where O had 5 Mg at 2.02 Å.", "In HSE06 some of the charge is in a band at a charge of 0, so that state is left out.", "At a charge of −1 the extra electrons spread widely from each of the search's usual starting structures that settled in PBEsol, whose conduction band lies too low. So four distorted starting structures were relaxed again at a k-point where that band lies 0.91 eV higher. The lowest structure that kept those electrons localised was relaxed in r²SCAN at the usual k-point, and kept them there too.", "These further numbers aren't settled. A state at a charge of 0 isn't counted, since some of the charge is in a band. If it is counted, then by HSE06's own states, at +1, 0 and −1, (+1/0) lies 0.07 eV inside the conduction band. The energy of so spread an electron depends on the cell. At its one k-point, the perfect crystal's lowest empty level lies 0.51 eV above the conduction-band bottom, and the electron gains up to 0.12 eV by exchange with itself.", "A shallow level's depth isn't the hybrid's own, since the model takes its mass and permittivity from the study in r²SCAN. HSE06 often makes so wide a gap too narrow, by a few tenths of an eV or, in the widest, by over 2 eV, so levels may lie further from one edge or both than is given, and one just inside the true gap may be missed.", "The remaining notes are on the crystal's structure and ground state.", "The crystal lies 38 meV per atom above another structure of this formula, a measured one (COD 9014297) in space group Pnma."]}, "run_times": {"this_property": ["Our DFT code, r²SCAN single point (28 atoms, 32 k-points): 9 s on 4 vCPUs (Intel Xeon 6975P-C).", "Our DFT code, HSE06 single point (28 atoms, 32 k-points): 71 s on 16 vCPUs (AMD EPYC).", "Our DFT code, r²SCAN single point with band energies (28 atoms, 75 k-points, bands at 4 k-points): 12 s on 4 vCPUs (Intel Xeon 6975P-C).", "Our DFT code, r²SCAN DFPT Γ-point phonons, permittivity and Born charges with their ground state (28 atoms, 32 k-points, further k-points of its own for the field's response): 82 s on 4 vCPUs (AMD EPYC 9R05).", "pydefect, finite-size charge corrections, 13 runs: 2 s each on 4 vCPUs (Intel Xeon), summing to 26 s.", "Its runs, timed or not, include those on the perfect crystal, and the semilocal search for the defect's structures."]}}